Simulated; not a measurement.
{"formula": "BaMnO3", "space_group": "P6_3/mmc", "property": "the paramagnet's gap, local moments and mass enhancement, from its d electrons' repulsion", "method": {"name": "DFT+DMFT, starting from the crystal as relaxed in r²SCAN+U (U = 1.7 eV on Mn)", "program": "w2dynamics 1.1.5; Quantum ESPRESSO 7.5; TRIQS 4.0.2", "settings": {"double_counting": "following", "bands": "pbesol", "kelvin": 600, "anion_u": true}, "run_in": "PBEsol+DMFT at 600 K", "by_quantity": ["band gap: PBEsol+DMFT at 600 K, paramagnetic"], "in_general": "Dynamical mean-field theory solves open d shells' density–density repulsion by quantum Monte Carlo, without magnetic order, spin–orbit coupling or correlations between atoms. It starts from DFT, with a fixed U lowering anions' p levels. U is from linear response (±0.5 eV), and J 70% of the atom's. Gaps are mostly within 1 eV of measurement (Fe₂O₃'s is nearly doubled), γ within about threefold. Some Mott insulators stay metallic. This calculation starts from PBEsol's bands. In our tests its gaps on r²SCAN's and PBEsol's bands differed by up to about 0.8 eV, either way. On r²SCAN's its γ was lower in 9 of 10 metals, typically by 15%, and so further below measurement in 8. On r²SCAN's bands over a third of the high-spin oxides of Mn, Fe and Co didn't settle, and so got no values. On PBEsol's, the fluoride MnF₂'s gap is 2 to 4 eV too narrow. Quantum ESPRESSO gives the bands and U. TRIQS gives the orbitals and lattice sums, and w2dynamics the Monte Carlo, which TRIQS repeats. Our own scripts run the loop, fit the self-energy, and derive gaps, masses and γ.", "caveats": ["A broad band may give none, though it holds many states. The gap is found from a self-energy that is continued from imaginary frequencies, so gaps that differ by under about 0.4 eV may differ only by noise.", "Hund's coupling, the double counting and the use of a U on anions were chosen here to suit measured gaps, masses and heat capacities, perhaps including this crystal's."]}, "structure": {"cell": {"a": 5.715, "c": 4.842}, "sites": [["Ba", "2c", "1/3", "2/3", 0.25], ["Mn", "2a", 0, 0, 0], ["O", "6h", 0.8517, 0.7034, 0.25]], "relaxed_in": "r²SCAN+U (U = 1.7 eV on Mn)", "starting_structure": "a calculated one from the Materials Project"}, "values": {"paramagnet's_state_by_DMFT_(insulator_semimetal_bad_metal_damped_metal_or_Fermi_liquid)": "insulator", "paramagnet's_gap_by_DMFT_in_eV": 1.5, "magnetic_ions'_share_of_the_states_at_the_poorer_edge_of_the_gap_by_DMFT_taken_as_0_if_there_is_no_gap_or_a_wide_band_sets_it_in_%": 66, "mass_enhancement_by_DMFT": null, "electronic_heat_capacity_coefficient_γ_by_DMFT_per_formula_unit_in_mJ/(mol_K²)": null, "paramagnet's_largest_lasting_local_moment_along_one_axis_by_DMFT_in_μB": 2.9, "largest_instantaneous_local_moment_along_one_axis_by_DMFT_in_μB": 3.1}, "notes_on_the_results": {"notes": ["DFT+DMFT of the paramagnet at 600 K, by w2dynamics and TRIQS on Quantum ESPRESSO's PBEsol bands without spin. The p levels are lowered by a fixed U, from linear response in other compounds: 8 eV on O. The d shells have U from linear response and J at 70% of the free atom's: 7.1 and 0.76 eV for Mn. A first loop didn't settle, and this is a second with other random numbers.", "The paramagnet is an insulator, with a gap of 1.5 eV, where the bands have none. In their nearest 0.5 eV, the main bodies of states are 66% Mn d on the filled side and 83% Mn d on the empty one.", "Mn's d shell holds 4.49 electrons with its share of the bonds (4.94 in the bands), and that number fluctuates by ±0.81. Electrons in each orbital, lowest level first (x lies along a, and z at right angles to a and b): t₂g 1.08 × 2; t₂g (dz²) 1.11; eg 0.61 × 2.", "Mn's moment is 3.10 μB at any instant, as a root mean square along one axis, and 2.87 μB of that lasts rather than being screened. Its d states peak at about −4.6, −1.5 and +1.6 eV from the middle of the gap. Peaks that lie over 1 eV away are rough, and may merge. A broad band may give none, though it holds many states. The gap is found from a self-energy that is continued from imaginary frequencies, so gaps that differ by under about 0.4 eV may differ only by noise."]}, "run_times": {"this_calculation": ["Quantum ESPRESSO, DFPT@PBEsol linear-response Hubbard U with its ground state (10 atoms, 1 perturbed atom, coarse k- and q-meshes): 4.3 min on 16 vCPUs (Intel Xeon)."]}}